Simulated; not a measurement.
{"formula": "Cd3BeTe4", "space_group": "P-43m", "property": "point defect", "of": {"defect": "interstitial Cd"}, "method": {"name": "r²SCAN+rVV10 supercell at one k-point, searched from several starting structures in PBEsol, corrected for its size, and set against HSE06's band edges", "program": "VASP 6.6.1, with our DFT code for the band edges and the permittivity, and pydefect 0.10.1 for the correction"}, "notes": ["Charges from +2 to −4 were calculated, in a supercell of 48 atoms whose images lie 10.9 Å apart. There, at one mean-value k-point, away from Γ, VASP relaxed 18 defect structures with PBEsol, and then, with r²SCAN+rVV10, the best at each charge that the defect held. A relaxation stops, often at its first step in the second functional, once it is predicted to gain under 4 meV more in the first or 8 meV in the second, and that gain is counted. One that runs out of steps may have up to 50 meV left. The size correction (after Kumagai and Oba) uses a static permittivity of 10.2.", "The remaining notes are on the crystal's structure and ground state.", "The gap in r²SCAN+rVV10 is typically 20 to 30% too narrow, by our tests.", "With spin–orbit coupling a gap in r²SCAN+rVV10 is usually too narrow, so it needn't be nearer the real one than the gap without."], "caution": "Some of these results are doubtful; see the notes after them.", "structure": {"cell": {"a": 6.294}, "sites": [["Cd", "3c", 0, 0.5, 0.5], ["Be", "1a", 0, 0, 0], ["Te", "4e", 0.2278, 0.2278, 0.2278]], "relaxed_in": "r²SCAN+rVV10", "starting_structure": "a calculated one, made by putting other elements into a structure from the Materials Project or the Crystallography Open Database and relaxing it with the learned potential PET-OMat"}, "values": {"host_band_gap_eV": 2.1, "stable_charges": [2, 1, 0], "transition_levels": [{"charges": "+2/+1", "above_valence_band_eV": 0.97, "below_conduction_band_eV": 1.12}, {"charges": "+1/0", "above_valence_band_eV": 1.03, "below_conduction_band_eV": 1.06}], "formation_energy_with_fermi_level_at_valence_band_top_eV": {"+2": -0.09, "+1": 0.88, "0": 1.92, "-1": 4.28, "-2": 6.68}, "formation_energy_with_fermi_level_in_mid_gap_eV": 1.92, "growth_for_these_energies": {"favours_the_defect": "most", "chemical_potentials_from_elements_at_0_K_eV": {"Cd": -0.11}, "in_equilibrium_with": ["the phases into which the crystal would decompose, in its place", "elemental Be", "solid BeTe from the Materials Project", "solid CdTe from the Materials Project"]}, "opposite_growth": {"chemical_potentials_from_elements_at_0_K_eV": {"Cd": -1.03}, "in_equilibrium_with": ["the phases into which the crystal would decompose, in its place", "elemental Te", "solid CdTe from the Materials Project"], "adds_to_formation_energy_eV": 0.92}, "unpaired_electrons": {"+2": 0, "+1": 1, "0": 0}, "capture_of_a_carrier": {"charge_before": 1, "captures": "electron", "zero_phonon_line_eV": 1.06, "relaxation_energy_eV": 0.36, "mean_phonon_energy_meV": 21, "huang_rhys_factor": 16.8, "classical_barrier_to_nonradiative_capture_eV": 0.35, "emission_peak_if_radiative_eV": 0.71, "emission_width_at_300_K_eV": 0.33}}, "ground_state": {"method": "r²SCAN+rVV10", "program": "our DFT code", "energy_above_hull_meV_per_atom": 30, "magnetic_order": "none"}, "notes_on_the_results": {"notes": ["Aligned by the mean electrostatic potential, HSE06's valence-band top lies 0.22 eV below r²SCAN+rVV10's, and its conduction-band bottom 0.16 eV above r²SCAN+rVV10's, whose gap is 1.71 eV with the supercell's settings. These values leave out spin–orbit coupling, which narrows the ground state's gap by 0.26 eV. Unless it is said below, a deep level stays put while those edges move, so its depth changes by that edge's shift.", "No negative state was found to be stable in the gap (though the crossing (0/−1) lies only 0.27 eV inside the conduction band).", "At a charge of +2, it has 4 Te at 2.80 Å, 2 Be at 3.21 to 3.25 Å and 4 Cd at 3.23 to 3.26 Å. At a charge of +1, with one unpaired electron and 35% of the atoms' spin on one Cd, it has 4 Te at 3.06 Å and 6 Cd at 3.18 to 3.23 Å. At a charge of 0, it has 6 Cd at 3.07 to 3.15 Å and 4 Te at 3.18 Å.", "At a charge of −2 it or the atoms near it can rearrange, but the best such structure that was found misses being stable by 0.57 eV where it comes nearest: it has 6 Cd at 2.78 to 3.38 Å and 2 Te at 3.23 Å.", "These energies put the crystal 30 meV per atom above its competing phases of other formulas, which is within the functional's error, so it is taken as level with them, which narrows the chemical potentials' range or fixes them. From its element at 0 K, whatever else that would form, it costs 0.11 eV less.", "At a charge of +1 the defect can capture an electron from the conduction-band bottom, which frees 1.06 eV. The atoms then move, by 4.7 amu^½ Å in mass-weighted distance, and give 0.36 eV to phonons, so the emission peaks at 0.71 eV. Of that relaxation, 0.06 eV is the correction for the cell's size, mostly for the ions' polarisation beyond it. The motion and its forces are only those within the cell. By the forces that set off that motion, the phonons' mean energy is 21 meV, and so the Huang–Rhys factor is 17. That makes the band 0.21 eV wide at half its height in the cold, and 0.33 eV at 300 K. The two states' parabolas cross 0.35 eV up, which is the classical barrier to capture without light. Any error in HSE06's gap passes into these energies. Stiff modes rule the phonons' mean energy, so the Huang–Rhys factor is a lower bound. In our tests in GaN, this method's emission peaks were 0.15 to 0.9 eV too low.", "With the Fermi level at the valence-band top, the formation energy is 9.55 eV at a charge of −3 and 12.66 eV at −4. By these runs those charges are never stable, and in a larger cell the defect may not keep them.", "With the Fermi level less than 0.05 eV above the valence-band top its energy is below zero, so it would form until it had pushed the Fermi level back.", "The charge +1 is stable by only 0.03 eV, which is within this method's error, so it may not be stable at all. Each charge's spin was chosen at a k-point that splits degenerate levels, and in PBEsol unless another came close there, so a higher one may be the true one. Only its likeliest places were calculated, so a lower one may have been missed. Only the nearest neighbours are listed, so longer bonds may be left out."], "on_the_method": {"known_error": "This sort of defect wasn't checked systematically, but donors' levels deeper than 0.1 eV were 0.4 eV from measured ones on average, and anion vacancies' 0.6 eV; formation energies were 0.5 eV off for Schottky and Frenkel pairs, nearly all in halides, and a like calculation of neutral oxygen vacancies was 0.8 eV off."}}, "run_times": {"this_property": ["Our DFT code, r²SCAN single point, 2 runs (8 atoms): 6 s (54 k-points) and 12 s (256 k-points) on 4 vCPUs (AMD EPYC).", "Our DFT code, r²SCAN single point with band energies, 2 runs (8 atoms, 54 k-points): 6 s (bands at 8 k-points) and 7 s (bands at 19 k-points) on 4 vCPUs (AMD EPYC).", "Our DFT code, HSE06 single point with band energies (8 atoms, 54 k-points, bands at 2 k-points): 37 s on 16 vCPUs (AMD EPYC).", "Our DFT code, r²SCAN single point with band energies (8 atoms, 5×5×5 k-mesh, bands at 4 k-points): 9 s on 4 vCPUs (AMD EPYC).", "Our DFT code, r²SCAN DFPT Γ-point phonons, permittivity and Born charges with their ground state (8 atoms, 54 k-points, 6×6×6 k-mesh for the density and further k-points of its own for the field's response): 1.8 min on 4 vCPUs (AMD EPYC).", "pydefect, finite-size charge corrections, 26 runs: 2 to 4 s each on 4 vCPUs (AMD EPYC), summing to 60 s.", "Its runs, timed or not, include those on the perfect crystal, and any on an element, but not those behind its hull of competing phases."]}}